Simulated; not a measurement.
{"material": "Pnma LaScO₃(001) on Fm-3m Ag(110)", "what": "A dielectric film's permittivity, and the inverse capacitance of its ideal interface, calculated in r²SCAN+rVV10", "check_against_measurements": "The interface capacitance from this method failed its check against measurements, so it is only an ideal, abrupt interface's and shouldn't be taken for a real device's. On six measured capacitors it did worse than guessing, being about 60 m²/F too low for two of amorphous Al₂O₃, for which sapphire stood in, and from 7 too low to 9 too high for the others. The permittivities were far better than guessing, but also missed the bars that were set beforehand: the static one through a few crystals with soft modes, and the electronic one narrowly.", "cell": {"method": "Both lattices are from r²SCAN+rVV10 in VASP, and the electrode is strained to fit the film. This is the pair's smallest fit, whose faces needn't be those that would grow. The learned potential PET-MAD, with D3's dispersion, relaxed 32 placings and chose the endings and how the two lie. r²SCAN+rVV10 in our DFT code then relaxed the stack to 0.01 eV/Å, within any symmetry that it nearly had, and with the electrode's last 3 Å held where that potential left it. The DFT runs have no spin. It wasn't searched for unstable modes, and nothing tests whether the two would react.", "film": {"bulk_lattice_lengths_A": [5.786, 8.083, 5.672], "atoms": 90, "thickness_between_outer_atoms_A": 24.3, "plane_at_the_interface_before_relaxing": "2 O"}, "electrode": {"bulk_lattice_lengths_A": [4.083, 4.083, 4.083], "atoms": 28, "thickness_between_outer_atoms_A": 8.5, "plane_at_the_interface_before_relaxing": "4 Ag", "strain_in_the_plane": "+0.2% and −1.0%"}, "shortest_distance_across": "2.20 Å, from the electrode's Ag to the film's O"}, "definitions": "The permittivity is along the film's normal. For a film of thickness t, 1/C per area is t/(ε ε₀) plus this one interface's inverse capacitance, and a capacitor's other interface adds its own. t counts from where the film would begin if all its atoms had the density of its middle, and each Å by which that plane is moved into the film adds 11.29/ε m²/F. A negative value only means that the film acts thinner than t. The added oxide thickness is the same quantity in Å of SiO₂. The electrode's imperfect screening is included. A small part of that, the Fermi level's rise within its bands, was worked out from its levels outside the program. Here t counts from 1.55 Å above the electrode's highest atom. Our DFT code's own output counts t from the input's dielectric_boundary, midway between the two sides, and lacks that small part, so it prints another value.", "with_relaxed_ions": {"method": "r²SCAN+rVV10, on 5×3 k-points with 0.15 eV of Gaussian smearing. A charged sheet over the film draws in 3×10¹² electrons per cm², and the values come from a straight line through the potential's change in the film. The ions relax in its field, at 0 K, with the film free along its normal and in shear but clamped in its plane. Constant forces cancel those that the first relaxation left.", "program": "Our DFT code (PAW, 500 eV)", "known_error": "The permittivity was a median of 4% from measurements at room temperature, on 39 crystals, but four of the five measured above 30 came out 18 to 110% too high. The inverse capacitance failed its check, and in trials on about 40 stacks a thicker film, a tighter relaxation or an electrode's finer k-mesh moved it by up to 0.8 m²/F, but for one that then fell into another structure.", "warnings": ["Some of these results are doubtful; see the notes after them."], "errors_from_the_lines_bend_and_any_leak_alone": {"permittivity": 0.4, "inverse_capacitance_m2_per_F": 0.07}, "static_permittivity": 29.9, "inverse_interface_capacitance_m2_per_F": 0.8, "added_oxide_thickness_A": 0.3, "notes_on_the_results": {"warnings": ["The gate stack's results may be inaccurate because the permittivity varies by 1.4% near the middle of the film. Use a thicker film of one material."]}}, "with_frozen_ions": {"method": "r²SCAN+rVV10, on 5×3 k-points with 0.15 eV of Gaussian smearing. A charged sheet over the film draws in 3×10¹² electrons per cm², and the values come from a straight line through the potential's change in the film. The ions are frozen.", "program": "Our DFT code (PAW, 500 eV)", "known_error": "The permittivity was 5% too high on average, against 36 measured crystals. This inverse capacitance wasn't compared with measurements. A k-mesh twice as fine moved it by up to 0.3 m²/F on ten electrodes. VASP repeated it within 0.5 on five of the six stacks that had a value in both codes.", "errors_from_the_lines_bend_and_any_leak_alone": {"permittivity": 0.003, "inverse_capacitance_m2_per_F": 0.02}, "electronic_permittivity": 4.73, "inverse_interface_capacitance_m2_per_F": 2.2, "added_oxide_thickness_A": 0.8}, "bulk_crystal": {"method": "The dielectric response of the film's bulk crystal in r²SCAN+rVV10, along the film's normal, at 0 K and in a fixed cell", "program": "our DFT code", "known_error": "Against measurements, the electronic value was 5% too high on average (41 crystals). The static one was a median of 5% off (43), but up to 60% too high where a mode is soft, and over three times too high in rutile.", "pressure_at_this_lattice_GPa": -0.8, "static_permittivity": 29.9, "electronic_permittivity": 4.74}, "structure": {"about": "As relaxed above. The first 90 atoms are the film's.", "cell_in_the_plane_A": [[5.786, 0.0], [0.0, 8.083]], "symbols": "O O O La Sc Sc La O O O O O O La Sc Sc La O O O O O O La Sc Sc La O O O O O O La Sc Sc La O O O O O O La Sc Sc La O O O O O O La Sc Sc La O O O O O O La Sc Sc La O O O O O O La Sc Sc La O O O O O O La Sc Sc La O O O Ag Ag Ag Ag Ag Ag Ag Ag Ag Ag Ag Ag Ag Ag Ag Ag Ag Ag Ag Ag Ag Ag Ag Ag Ag Ag Ag Ag", "positions_A": "2.04 3.98 40.98; 2.04 0.08 40.98; -0.29 6.07 40.67; 3.06 2.03 40.16; 0.23 8.01 40.11; 0.23 4.13 40.11; 3.08 6.07 40.34; 5.61 2.03 39.97; 4.13 4.35 38.96; 4.13 7.79 38.96; 1.09 4.40 38.36; 1.09 7.74 38.36; 2.63 2.03 37.88; 5.51 6.07 37.34; 2.87 8.08 37.32; 2.87 4.05 37.32; 0.18 2.03 37.30; 3.06 6.07 36.78; 4.56 3.59 36.14; 4.56 0.46 36.14; 1.68 3.62 35.64; 1.68 0.43 35.64; 0.15 6.07 35.02; 3.11 2.03 34.54; -0.02 0.02 34.48; -0.02 4.03 34.48; 2.61 6.07 34.41; 5.58 2.03 33.90; 4.05 4.47 33.32; 4.05 7.67 33.32; 1.16 4.47 32.81; 1.16 7.67 32.81; 2.69 2.03 32.19; 5.51 6.07 31.71; 2.87 0.01 31.65; 2.87 4.05 31.65; 0.23 2.03 31.57; 3.05 6.07 31.10; 4.58 3.63 30.49; 4.58 0.42 30.49; 1.69 3.63 29.97; 1.69 0.42 29.97; 0.15 6.07 29.37; 3.12 2.03 28.88; -0.03 0.00 28.82; -0.03 4.05 28.82; 2.61 6.07 28.76; 5.58 2.03 28.27; 4.05 4.46 27.66; 4.05 7.67 27.66; 1.15 4.47 27.14; 1.15 7.67 27.14; 2.68 2.03 26.54; 5.50 6.07 26.04; 2.86 0.01 25.99; 2.86 4.04 25.99; 0.22 2.03 25.93; 3.04 6.07 25.44; 4.57 3.62 24.83; 4.57 0.43 24.83; 1.67 3.62 24.32; 1.67 0.43 24.32; 0.14 6.07 23.69; 3.11 2.03 23.21; -0.04 0.01 23.15; -0.04 4.04 23.15; 2.61 6.07 23.10; 5.57 2.03 22.58; 4.02 4.47 22.03; 4.02 7.67 22.03; 1.16 4.45 21.48; 1.16 7.69 21.48; 2.71 2.03 20.83; 5.50 6.07 20.41; 2.86 0.01 20.33; 2.86 4.04 20.33; 0.25 2.03 20.24; 3.01 6.07 19.79; 4.71 3.83 19.36; 4.71 0.22 19.36; 1.72 3.66 18.57; 1.72 0.39 18.57; 0.22 6.07 17.88; 3.00 2.03 17.27; 5.63 0.03 17.61; 5.63 4.02 17.61; 2.65 6.07 17.50; 5.48 2.03 17.33; 3.83 4.23 16.66; 3.83 7.90 16.66; 4.31 4.05 6.00; 5.76 2.03 7.34; 4.32 4.05 8.84; 5.77 2.03 10.26; 4.33 4.04 11.73; 5.78 2.03 13.21; 4.34 4.08 14.53; 4.31 0.01 6.00; 5.76 6.07 7.34; 4.32 0.01 8.84; 5.77 6.07 10.26; 4.33 0.01 11.73; 5.79 6.07 13.17; 4.34 8.06 14.53; 1.42 4.05 6.00; 2.87 2.03 7.34; 1.43 4.05 8.84; 2.88 2.03 10.27; 1.43 4.03 11.69; 2.88 2.03 13.21; 1.43 4.06 14.54; 1.42 0.01 6.00; 2.87 6.07 7.34; 1.43 0.01 8.84; 2.87 6.07 10.26; 1.43 0.02 11.69; 2.87 6.07 13.14; 1.43 8.08 14.54"}, "run_times": ["structure search with the learned potential PET-MAD and D3 (118 atoms): 293 s on 16 vCPUs (AMD EPYC).", "r²SCAN+rVV10 relaxation of the stack in our DFT code (118 atoms): 500 s on 16 vCPUs (AMD EPYC).", "r²SCAN+rVV10 gating of the stack with frozen ions in our DFT code (118 atoms): 689 s on 16 vCPUs (AMD EPYC).", "r²SCAN+rVV10 gating of the stack with relaxed ions in our DFT code (118 atoms): 1,899 s on 32 vCPUs (AMD EPYC).", "r²SCAN+rVV10 dielectric response of the bulk crystal in our DFT code (20 atoms): 153 s on 16 vCPUs (AMD EPYC)."]}